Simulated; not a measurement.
{"formula": "Sr2YWO6", "space_group": "C2/m", "property": "electronic permittivity and Born charges", "method": {"name": "HSE06 perturbation theory, with the ions held, on the structure from r²SCAN+U (U = 3 eV on W), in its magnetic order and averaged over that order's domains", "program": "dft", "known_error": "In our tests of HSE06 on 15 magnetic insulators, beside four in which it gave no value or didn't finish, the electronic permittivity was typically 6% from the measured one, and no crystal's mean error was much over 10%, except in two compounds of Eu, whose values were 20 and 51% too high, but no tested crystal had a moment on a 4d or 5d metal."}, "notes": ["The indices and the reflectance, at normal incidence, hold well below the gap and above the vibrations, and the polarisability is by Clausius and Mossotti's relation. A single permittivity is a mean over directions, and the single index and the reflectance follow from the mean electronic permittivity. The principal indices are listed lowest first, and the birefringence is their spread.", "Tensors have x along a and y in the plane of a and b, and a Born tensor is that of the atom at its site's listed position, with a row for each direction of the field. An element's sites are numbered in the structure's order.", "The structure's stability wasn't tested in HSE06.", "The values leave out spin–orbit coupling.", "The remaining notes are on the crystal's structure and ground state.", "The gap in r²SCAN+U may be too narrow, but a U on Mo or W can also open a gap in a crystal that is really a metal.", "The magnetic orders were compared without spin–orbit coupling, which is strong on W, and can change which is lowest.", "r²SCAN+U can choose the wrong magnetic order, or give one to a crystal that really has none.", "A U can give moments to a compound with one d electron that really has none, as it does the metal SrVO₃, and VO₂, whose ions really pair."], "caution": "Some of these results are doubtful; see the notes after them.", "values": {"electronic_permittivity": 4.24, "refractive_index": 2.06, "principal_refractive_indices": [2.021, 2.078, 2.08], "birefringence": 0.059, "reflectance_below_the_gap": 0.12, "electronic_polarisability_Å3_per_formula_unit": 17.4, "electronic_permittivity_tensor": [[4.17, 0, -0.11], [0, 4.33, 0], [-0.11, 0, 4.23]], "born_charges_e": [{"site": "Sr", "mean": 2.51, "tensor": [[2.51, 0, 0.03], [0, 2.51, 0], [-0.1, 0, 2.52]]}, {"site": "Y", "mean": 4.56, "tensor": [[4.31, 0, -0.54], [0, 4.56, 0], [0.48, 0, 4.82]]}, {"site": "W", "mean": 6.14, "tensor": [[6.34, 0, 0.87], [0, 5.62, 0], [0.46, 0, 6.46]]}, {"site": "O1", "mean": -2.7, "tensor": [[-3.2, 0, -1.39], [0, -1.61, 0], [-1.34, 0, -3.28]]}, {"site": "O2", "mean": -2.58, "tensor": [[-2.32, 0.92, 0.6], [0.87, -2.99, -0.94], [0.49, -0.9, -2.44]]}]}, "structure": {"cell": {"a": 9.971, "b": 5.873, "c": 5.891, "beta": 125.62}, "sites": [["Sr", "4i", 0.2477, 0, 0.7315], ["Y", "2a", 0, 0, 0], ["W", "2d", 0, 0.5, 0.5], ["O", "4i", 0.2721, 0, 0.1854], ["O", "8j", 0.0491, 0.2604, 0.3126]], "relaxed_in": "r²SCAN+U (U = 3 eV on W)", "starting_structure": "a calculated one from the Alexandria database"}, "ground_state": {"method": "r²SCAN+U", "program": "dft", "energy_above_hull_meV_per_atom": 17, "magnetic_order": "antiferromagnetic"}, "notes_on_the_results": {"notes": ["Where the gap without exact exchange is narrow or closed, as it is here, HSE06's electronic permittivity can be far off.", "The remaining notes are on the crystal's structure and ground state.", "The lowest calculated mixture of competing phases rests on the fitted energy of W, with which that metal's compounds are usually off by 0.1 eV for each of its atoms, and seldom by over 0.3. Alloys and other metal-rich compounds of W are left out in r²SCAN+U, and one of them might lower the mixture."]}, "run_times": {"this_property": ["HSE06 single point (20 atoms, 36 k-points, spin-polarised): 8.4 min on 16 vCPUs (AMD EPYC).", "HSE06 DFPT permittivity and Born charges with their ground state (20 atoms, 36 k-points, further k-points of its own for the field's response, spin-polarised): 14 min on 32 vCPUs (Intel Xeon).", "Together these used 9.5 vCPU-hours."]}}